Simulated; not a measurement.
{"kind": "a ferroelectric domain wall in a random alloy", "material": "PbTi₀.₅₀₀Zr₀.₅₀₀O₃", "phase": "the tetragonal perovskite (P4mm), whose non-polar parent is cubic", "condition": "on its own relaxed lattice", "wall": "180° wall on (100)", "method": "Plane-wave PAW DFT at 0 K, with no applied field and no zero-point energy, in the DFT code, whose builds are named with the runs below. The main method is r²SCAN+rVV10, on whose forces the structures were relaxed. The periodic cell has 180 sites and two walls, and is 37 Å long. It holds one random arrangement (number 2), with the guests spread evenly over the planes, and its lattice is the single domain's, relaxed in the host's shape. The wall's energy is the mean of four walls, from two cells in which the domains have changed places, so that the alloy's local preference for either domain cancels. One wall was then put at four places, 4.1 Å apart, which climbing elastic bands join, with the wall held flat, so that all the rows of atoms in one plane reverse together. A wall that moves row by row meets lower barriers. The learned potential PET-MAD proposed starts and steps. It relaxed 6 shaken copies of each single domain, 11 of each place of the wall and several starting paths for each band, and DFT tried the lowest. A copy of a single domain in which a row had reversed wasn't counted, though in a rich alloy one can be lower. The values in r²SCAN, PBEsol, LDA and HSE06 are single points on the main method's structures, which tend to agree better than separate relaxations would. In one test such points' barriers in the LDA and HSE06 changed by 15 mJ/m² with the cell's length, or about a fifth of a typical 180° wall's. The DFT code's energies are on a shifted 3×3×1 k-mesh, where the relaxations and the images of the bands had 2×2×1, at a cutoff of 540 eV (510 in HSE06). Its search for lower electronic states was on for each of those points, which were closed shells, without spin.", "no_result": "The polarisation turned by about 57° from the host's polar axis, so the domains meet at about 60°, and the cells don't hold a 180° wall.", "run_times": ["r²SCAN+rVV10 relaxation of the unit cell, with starts or steps proposed by the learned potential PET-MAD, and its Berry phases (5 atoms): 31 s on 8 vCPUs (AMD EPYC).", "r²SCAN+rVV10 relaxations and elastic bands of a clean wall in the DFT code, with starts or steps proposed by the learned potential PET-MAD (45 atoms): 1,004 s on 8 vCPUs (AMD EPYC).", "r²SCAN+rVV10 single points, with a search for lower electronic states (45 atoms): 272 s on 8 vCPUs (AMD EPYC).", "r²SCAN+rVV10 relaxations of the alloy's two single domains, in the DFT code, with starts or steps proposed by the learned potential PET-MAD (180 atoms): 1,224 s on 16 vCPUs (AMD EPYC).", "r²SCAN+rVV10 relaxations of the alloy with the wall at one place, in the DFT code, with starts or steps proposed by the learned potential PET-MAD, 5 runs (180 atoms): 659 to 1,960 s each on 16 vCPUs (AMD EPYC, Intel Xeon).", "r²SCAN+rVV10 elastic bands of one step of the wall, in the DFT code, with starts or steps proposed by the learned potential PET-MAD, 2 runs (180 atoms): 1,229 to 1,630 s each on 16 vCPUs (AMD EPYC).", "r²SCAN+rVV10 elastic band in the DFT code, repeated with more images, with starts or steps proposed by the learned potential PET-MAD, 2 runs (180 atoms): 1,268 to 1,503 s each on 16 vCPUs (AMD EPYC).", "r²SCAN+rVV10 single points, with a search for lower electronic states (180 atoms): 3,622 s on 16 vCPUs (AMD EPYC 9755).", "r²SCAN single points, with a search for lower electronic states (180 atoms): 3,275 s on 16 vCPUs (AMD EPYC 9755).", "PBEsol single points, with a search for lower electronic states (180 atoms): 1,166 s on 16 vCPUs (AMD EPYC 9755).", "LDA single points, with a search for lower electronic states (180 atoms): 1,138 s on 16 vCPUs (AMD EPYC 9755).", "HSE06 single points, with a search for lower electronic states (180 atoms): 233 s on one H100."]}